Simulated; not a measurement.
{"title": "Diffusion of Cd through Ta₂AlC, by Al vacancies", "series": ["Cd in conducting carbides, on a metal's site", "Guests in Ta₂AlC, on the Al site"], "method": "Plane-wave PAW DFT in our DFT code, in a neutral periodic cell of the ideal crystal, of fixed size, at 0 K, with no zero-point energy or spin–orbit coupling. The learned potential PET-OMat-S 1.0 proposed starting structures, and gives none of the values. r²SCAN relaxed them with quicker settings: a 2×2×2 k-mesh, a smearing of 0.2 eV, coarser grids, larger cores for a host's late metals, and plane waves that fade out around 390 eV. r²SCAN's energies are single points at those structures, on a 6×6×5 mesh (interpolated from a coarser one) with that cutoff at 390 eV and a search for lower electronic and magnetic states, and are extrapolated from a smearing of 0.1 eV to none. PBEsol, RPBE and optB86b-vdW gave single points on the coarse mesh, with spin only where r²SCAN has moments and with those structures stretched to each one's own lattice, and take r²SCAN's correction for the mesh. Tantalum has 13 valence electrons.", "search": "The potential found 10 forms and tried 34 paths between them. r²SCAN then made 10 relaxations, screened the saddles that could matter by single points, and made 4 climbing-image elastic bands, from bent starts. No saddle's vibrations were calculated. The search allows one vacancy, within 6.1 Å of the guest, and at most one host atom on a wrong site, so it leaves out clusters of vacancies. This is diffusion through the perfect lattice, while in a real film grain boundaries are often much faster.", "definitions": "The migration barrier is the highest saddle of the lowest path found on which the guest can travel without end, over the defect's lowest form. The pair has to travel as a whole, so the vacancy must also get round the guest, or leave it and come back. A binding energy is positive where the two attract. The activation energies are the highest saddle over the lone guest on its site, with and without the cost of making the vacancy, and hold at low temperature while few guests are paired. But where a vacancy costs less than the binding energy, most guests on these sites are paired in equilibrium, so the one with equilibrium vacancies counts from the pair, and equals the migration barrier. Clusters aren't allowed for. A guest that prefers another sort of site has to pay that difference too. A removed host atom joins its own pure element (body-centred cubic Ta; face-centred cubic Al; diamond), so energies for different sites aren't for one equilibrium. A relaxation volume is by how much the defect would swell the crystal at a fixed shape (which the bulk modulus also assumes), and directions are on the conventional cell's three axes.", "known_errors": "Against measurements, the main method's activation energies with equilibrium vacancies, taken at a pure element's chemical potential or midway between the two and not at these records' narrower limits, were 51% off on average (2.25 eV, and at worst 101% too high, for Mo in MoSi₂) for 10 cases in TiC, ZrC, NbC, NiAl, MoSi₂, TiSi₂, CoSi₂ and TiN, and 9 were too high. That misses our mark for the values. The other functionals erred alike. The cell's size and the search's limits explain a part. The rest, which wasn't tested, is probably that real samples are off stoichiometry, and diffuse by clusters of defects or along boundaries. So diffusion in a real film may be many decades faster. The barrier wasn't checked apart from the other terms. In tests, a final mesh 1.6 times as dense moved 9 barriers by 0.01 eV on average (0.4% of their size, and 0.03 eV at most), and 21 vacancies' formation energies by 0.03 eV on average (1.4% of their size, and 0.13 eV at most). Cells of twice the size moved 14 barriers by 0.09 eV on average (3.0% of their size, and 0.39 eV at most), and 12 vacancies' formation energies by 0.07 eV on average (2.3% of their size, and 0.29 eV at most). VASP in our DFT code's place moved 7 barriers by 0.01 eV on average (0.3% of their size, and 0.02 eV at most), and 4 vacancies' formation energies by 0.01 eV on average (0.3% of their size, and 0.02 eV at most). The search can miss a lower path or form. Of 53 routes that a test searched again, twice as hard and with other potentials, 4 ended with a saddle or a resting form over 0.1 eV lower, and 2 with one that much higher, by up to 23% of the barrier. Binding energies are less sure in proportion. The denser mesh moved 7 of them by 0.03 eV on average (9% of their size, and 0.06 eV at most), and the larger cells moved 10 by 0.04 eV (10%, and 0.14 eV at most).", "host": {"name": "Ta₂AlC", "structure": "layered MAX phase", "space_group": "P6_3/mmc (194)", "r²SCAN lattice constants, Å": [3.076, 3.076, 13.93], "r²SCAN bulk modulus, GPa": 205, "supercell": "128 sites, at least 12.3 Å from their images", "formation energy, eV per atom": {"r²SCAN": -0.62, "PBEsol": -0.58, "RPBE": -0.56, "optB86b-vdW": -0.57}}, "values": {"migration barrier, eV": {"r²SCAN": 0.69, "PBEsol": 0.7, "RPBE": 0.66, "optB86b-vdW": 0.67}, "vacancy's formation energy, eV": {"against pure Al": {"r²SCAN": 2.94, "PBEsol": 3.01, "RPBE": 2.71, "optB86b-vdW": 2.92}}, "activation energy with equilibrium vacancies, eV": {"against pure Al": {"r²SCAN": 3.67, "PBEsol": 3.74, "RPBE": 3.39, "optB86b-vdW": 3.62}}, "binding energy of the lowest pair, eV": {"r²SCAN": -0.04, "PBEsol": -0.03, "RPBE": -0.02, "optB86b-vdW": -0.03}, "activation energy at a fixed concentration of vacancies, eV": {"r²SCAN": 0.73, "PBEsol": 0.73, "RPBE": 0.68, "optB86b-vdW": 0.71}, "r²SCAN binding energy of a pair 5.33 Å apart, eV": -0.04, "the path's highest hop that moves the guest": {"in which": "the guest moves 2.79 Å", "its top over the lowest pair, eV": {"r²SCAN": 0.55, "PBEsol": 0.58, "RPBE": 0.54, "optB86b-vdW": 0.57}}, "directions": "That barrier is for travel within the (0 0 1) plane or any equivalent. No way in all three dimensions was established. A vacancy that goes further than 6.1 Å from the guest wasn't tried, and might open more directions at that barrier.", "agreement": "r²SCAN, PBEsol, RPBE and optB86b-vdW put the migration barrier from 0.66 to 0.70 eV, a spread of 6% of r²SCAN's value."}, "rates": {"about": "Each is log₁₀ of a rate in s⁻¹, as ν exp(−E/kT) with that functional's energy. ν is 3.8 THz, the frequency in a sine-shaped well of the limiting hop's r²SCAN height, length and mass. That leaves out the entropy and the number of equivalent hops, which can add two or more decades, and an error of 0.1 eV is 0.75 decades at 400 °C.", "one pair's passages over the highest saddle": {"100 °C": {"r²SCAN": 3.2, "PBEsol": 3.1, "RPBE": 3.7, "optB86b-vdW": 3.5}, "400 °C": {"r²SCAN": 7.4, "PBEsol": 7.3, "RPBE": 7.7, "optB86b-vdW": 7.5}, "800 °C": {"r²SCAN": 9.3, "PBEsol": 9.3, "RPBE": 9.5, "optB86b-vdW": 9.4}}}, "the lowest form, in r²SCAN": {"form": "The guest is on a site of Al, 0.02 Å from its centre. Empty site: Al (5.3 Å from the guest).", "guest's nearest atoms' distances, Å": {"Ta": [2.88, 2.88, 2.9, 2.9, 2.9, 2.9], "Al": [3.07, 3.08, 3.11, 3.11, 3.11, 3.11]}, "guest's moment, μB": 0.0, "relaxation volume, Å³": 4.1, "atoms around the guest (x y z from it, Å)": "Ta -1.54 0.88 2.27; Ta -1.54 0.88 -2.27; Ta 1.57 0.88 -2.27; Ta 1.57 0.88 2.27; Ta 0.02 -1.82 2.26; Ta 0.02 -1.82 -2.26; Al 1.57 2.64 0.00; Al -1.49 -2.69 0.00; Al 3.11 0.01 0.00; Al -1.62 2.65 0.00; Al 1.54 -2.71 0.00; Al -3.11 0.07 0.00"}, "the highest saddle, in r²SCAN": {"on a hop in which": "an atom of Al moves 2.92 Å", "that atom's nearest atoms' distances, Å": {"Al": [2.56, 2.88], "Ta": [2.65, 2.65, 3.0, 3.0, 3.02, 3.03]}, "guest's nearest atoms' distances, Å": {"Ta": [2.85, 2.85, 2.89, 2.89, 2.95, 2.95], "Al": [2.96, 3.03, 3.11, 3.13, 3.14]}, "guest's moment, μB": 0.0, "relaxation volume, Å³": 6.1, "atoms around the guest (x y z from it, Å)": "Ta 1.50 0.80 -2.29; Ta 1.50 0.80 2.29; Ta -1.61 0.79 2.27; Ta -1.61 0.79 -2.27; Ta -0.05 -1.90 -2.26; Ta -0.05 -1.90 2.26; Al 2.96 -0.02 0.00; Al -1.49 2.64 0.00; Al -3.11 -0.07 0.00; Al 1.47 -2.76 0.00; Al -1.55 -2.73 0.00"}, "path": {"about": "Energies here are r²SCAN's with the quicker settings, over form A, which is the lowest with the final ones. These hops can be repeated without end, and each round advances the guest by 2.66 Å along [2 1 0] on average.", "forms": {"A": {"energy, eV": 0.0, "form": "The guest is on a site of Al, 0.02 Å from its centre. Empty site: Al (5.3 Å from the guest)."}, "B": {"energy, eV": 0.05, "form": "The guest is on a site of Al, 0.01 Å from its centre. Empty site: Al (5.3 Å from the guest)."}, "C": {"energy, eV": 0.05, "form": "The guest is on a site of Al, 0.14 Å from its centre. Empty site: Al (2.9 Å from the guest)."}}, "hops": [{"from": "B", "to": "C", "in which": "an atom of Al moves 2.92 Å", "top, eV": 0.72}, {"from": "C", "to": "C", "in which": "an atom of Al moves 2.89 Å", "top, eV": 0.64}, {"from": "C", "to": "C", "in which": "the guest moves 2.79 Å", "top, eV": 0.57}, {"from": "C", "to": "B", "in which": "an atom of Al moves 2.92 Å", "top, eV": 0.72}]}, "run_times": ["r²SCAN relaxation of the perfect supercell, in our DFT code (128 atoms): 80 s on 16 vCPUs (AMD EPYC).", "r²SCAN single points at the full cutoff, on the fine mesh with a search for lower electronic states, and on the coarse mesh, in our DFT code, 2 runs (127 to 128 atoms): 468 to 488 s each on 32 vCPUs (AMD EPYC).", "single points in PBEsol, RPBE, optB86b-vdW, in our DFT code, 2 runs (127 to 128 atoms): 179 to 204 s each on 8 vCPUs (AMD EPYC, Intel Xeon).", "relaxations of a reference crystal or molecule in each functional, in our DFT code, 10 runs (1 to 8 atoms): 4 to 43 s each on 8 vCPUs (AMD EPYC, AMD EPYC 9755, Intel Xeon, Intel Xeon 6975P-C).", "a search for forms and paths with the learned potential PET-OMat-S 1.0, which only proposes structures (127 atoms): 371 s on 8 vCPUs (AMD EPYC).", "a stretch of the search for the lowest path, which is many r²SCAN relaxations and elastic bands, in our DFT code (127 atoms): 121 s on one H100.", "r²SCAN single points at the full cutoff, on the fine mesh with a search for lower electronic states, and on the coarse mesh, in our DFT code, 6 runs (127 to 128 atoms): 31 to 55 s each on one H100.", "single points in PBEsol, RPBE, optB86b-vdW, in our DFT code, 2 runs (127 to 128 atoms): 13 to 44 s each on one H100.", "a search for single sites' forms with the learned potential PET-OMat-S 1.0, which only proposes structures, 2 runs (127 to 128 atoms): 51 to 206 s each on 4 vCPUs (AMD EPYC, Intel Xeon).", "r²SCAN relaxations of one site, in our DFT code, 2 runs (127 to 128 atoms): 94 to 257 s each on 8 vCPUs (AMD EPYC, AMD EPYC 9755)."]}